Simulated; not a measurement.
{"formula": "RbAlBr6", "space_group": "P1", "property": "band gap", "method": {"name": "HSE06, without phonons or spin–orbit coupling, but for the values that name the coupling", "program": "dft", "known_error": "In our tests on 150 semiconductors to which it gave 1 to 4 eV, HSE06 missed the measured gap by 0.3 eV on average, and was up to about 1 eV too narrow in ionic ones."}, "notes": ["HSE06's band edges were sought on its k-mesh, at points where the ground state's bands lie at or near their edges, and where its own levels pointed to a narrower gap. So a place that symmetry doesn't fix is usually taken from those bands, and is only rough.", "The change that spin–orbit coupling makes to the gap is from HSE06 made self-consistent with it.", "In our tests on 16 gaps under 4 eV, HSE06 with the coupling was 0.2 eV narrower than measured on average, and it can be 1 eV narrower in an ionic crystal.", "Coordinates of k are in the reciprocal axes of the conventional cell."], "caution": "The crystal's structure or ground state is in some doubt; see the notes after the results.", "structure": {"cell": {"a": 5.622, "b": 6.75, "c": 8.193, "alpha": 92.56, "beta": 73.79, "gamma": 69.39}, "sites": [["Rb", "1a", 0, 0, 0], ["Al", "1a", 0.0102, 0.138, 0.4947], ["Br", "1a", 0.1129, 0.3282, 0.6892], ["Br", "1a", 0.1332, 0.4884, 0.1393], ["Br", "1a", 0.3958, 0.9411, 0.271], ["Br", "1a", 0.537, 0.4733, 0.9317], ["Br", "1a", 0.8364, 0.9039, 0.6281], ["Br", "1a", 0.7027, 0.3817, 0.3883]], "relaxed_in": "r²SCAN+rVV10", "starting_structure": "a calculated one from the Open Quantum Materials Database"}, "values": {"band_gap_eV": 3.31, "gap_type": "indirect", "valence_top_at": "near k = (0.5, 0.5, 0.33)", "conduction_bottom_at": "near k = (0.17, 0.1, −0.17)", "least_direct_gap_eV": 3.35, "least_direct_gap_at": "zone-boundary point k = (0.5, 0, 0.5)", "band_gap_with_spin_orbit_eV": 3.21, "least_direct_gap_with_spin_orbit_eV": 3.31}, "ground_state": {"method": "r²SCAN+rVV10", "program": "dft", "energy_above_hull_meV_per_atom": 26, "band_gap_eV": 2.5, "magnetic_order": "none"}, "notes_on_the_results": {"notes": ["The remaining notes are on the crystal's structure and ground state.", "The crystal's relaxation moved far from the starting structure."]}, "run_times": {"this_property": ["HSE06 single point with band energies (8 atoms, 48 k-points, bands at 6 k-points): 56 s on 16 vCPUs (Intel Xeon).", "r²SCAN+SOC single point with band energies (8 atoms, 24 k-points, with a search for the band edges over many further k-points): 17 s on 16 vCPUs (Intel Xeon).", "HSE06 single point with band energies (8 atoms, 18 k-points, bands at 8 k-points): 10 s on 16 vCPUs (Intel Xeon).", "HSE06+SOC single point with band energies (8 atoms, 18 k-points, bands at 4 k-points): 1.8 min on 16 vCPUs (Intel Xeon).", "r²SCAN single point, 2 runs (8 atoms): 8 s (48 k-points) and 17 s (144 k-points) on 4 vCPUs (Intel Xeon 6975P-C).", "r²SCAN single point with band energies, 4 runs (8 atoms, 48 k-points): from 8 s (bands at 30 k-points) to 21 s (bands at 155 k-points) on 4 vCPUs, summing to 59 s.", "Together these used 56 vCPU-minutes."]}}